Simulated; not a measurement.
{"formula": "Sr2ZnTeS5", "space_group": "Cmc2_1", "property": "band gap", "method": {"name": "HSE06, without phonons or spin–orbit coupling, but for the values that name the coupling", "program": "dft", "known_error": "In our tests on 150 semiconductors to which it gave 1 to 4 eV, HSE06 missed the measured gap by 0.3 eV on average, and was up to about 1 eV too narrow in ionic ones."}, "notes": ["HSE06's band edges were sought on its k-mesh, at points where the ground state's bands lie at or near their edges, and where its own levels pointed to a narrower gap. So a place that symmetry doesn't fix is usually taken from those bands, and is only rough.", "The change that spin–orbit coupling makes to the gap is from HSE06 made self-consistent with it.", "In our tests on 16 gaps under 4 eV, HSE06 with the coupling was 0.2 eV narrower than measured on average, and it can be 1 eV narrower in an ionic crystal.", "Coordinates of k are in the reciprocal axes of the conventional cell."], "structure": {"cell": {"a": 3.979, "b": 17.471, "c": 12.392}, "sites": [["Sr", "4a", 0, 0.097, 0], ["Sr", "4a", 0, 0.1228, 0.3706], ["Zn", "4a", 0, 0.4418, 0.227], ["Te", "4a", 0, 0.2192, 0.6524], ["S", "4a", 0, 0.056, 0.6275], ["S", "4a", 0, 0.2717, 1.0027], ["S", "4a", 0, 0.3004, 0.2953], ["S", "4a", 0, 0.3601, 0.6782], ["S", "4a", 0, 0.499, 0.3913]], "relaxed_in": "r²SCAN", "starting_structure": "a calculated one from the Alexandria database"}, "values": {"band_gap_eV": 1.05, "gap_type": "indirect", "valence_top_at": "near k = (0.28, 1, 0)", "conduction_bottom_at": "zone-boundary point k = (0, 1, 0)", "least_direct_gap_eV": 1.47, "least_direct_gap_at": "zone-boundary point k = (0, 1, 0)", "band_gap_with_spin_orbit_eV": 0.98, "least_direct_gap_with_spin_orbit_eV": 1.41}, "ground_state": {"method": "r²SCAN", "program": "dft", "energy_above_hull_meV_per_atom": 52, "band_gap_eV": 0.75, "band_gap_with_spin_orbit_eV": 0.69, "magnetic_order": "none"}, "run_times": {"this_property": ["HSE06 single point with band energies (18 atoms, 60 k-points, bands at 7 k-points): 95 s on 32 vCPUs (AMD EPYC).", "HSE06 single point with band energies (18 atoms, 10 k-points, bands at 2 k-points): 35 s on 16 vCPUs (AMD EPYC).", "HSE06+SOC single point with band energies (18 atoms, 10 k-points, bands at 2 k-points): 2.4 min on 32 vCPUs (AMD EPYC).", "Together these used 2.3 vCPU-hours."]}}